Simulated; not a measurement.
{"formula": "CoSb2O6", "space_group": "P4_2/mnm", "property": "sound speeds, the Debye temperature, and rough estimates of the thermal conductivity", "method": {"name": "Christoffel's equation for sound, starting from the crystal as relaxed in PBE+U (U = 3.32 eV on Co)", "program": "dft", "run_in": "PBE+U", "by_quantity": ["Debye temperature, longitudinal speed of sound, transverse speed of sound: PBE+U, from the elastic constants"], "in_general": "The elastic constants, from strained cells in the ground state's own method, give the speeds and the Debye temperature. Cahill's model gives the conductivity of a glass, and Slack's formula a rough one for the crystal, with no scattering calculated and the anharmonicity guessed from Poisson's ratio. In our test on 51 measured crystals, with r²SCAN's elastic constants, Slack's was typically off by a factor of 2.6, either way. The ground state's own program gives the stresses. Our own scripts fit the elastic constants to them, and apply the published formulas."}, "structure": {"cell": {"a": 4.738, "c": 9.442}, "sites": [["Co", "2a", 0, 0, 0], ["Sb", "4e", 0, 0, 0.3321], ["O", "4f", 0.3104, 0.3104, 0], ["O", "8j", 0.3023, 0.3023, 0.3277]], "relaxed_in": "PBE+U (U = 3.32 eV on Co)", "starting_structure": "a measured one from the Crystallography Open Database"}, "values": {"longitudinal_sound_speed_of_a_polycrystal_in_km/s": 6.69, "shear_sound_speed_of_a_polycrystal_in_km/s": 3.68, "Debye_mean_of_the_sound_speeds_in_km/s": 4.02, "highest_sound_speed_in_any_direction_in_km/s": 7.62, "lowest_sound_speed_in_any_direction_in_km/s": 2.5, "acoustic_impedance_of_a_polycrystal_in_MRayl": 41.8, "Debye_temperature_from_the_elastic_constants_in_K": 526, "least_lattice_thermal_conductivity_at_300_K_by_Cahill's_model_in_W/(m_K)": 1.24, "lattice_thermal_conductivity_at_300_K_by_Slack's_formula_in_W/(m_K)": 8.0}, "notes_on_the_results": {"notes": ["Sound, from the elastic constants by the DFT code's PBE+U: in a polycrystal 6.69 km/s lengthwise and 3.68 in shear, from a bulk modulus of 166 GPa, a shear modulus of 84.7 GPa and a density of 6.24 g/cm³. Its acoustic impedance is 41.8 MRayl.", "The three waves' speeds in km/s are 5.84, 5.15 and 3.63 along a; 7.62, 3.63 and 3.63 along c. Over all directions they range from 2.50 to 7.62.", "Debye temperature: 526 K, from a mean speed of 4.02 km/s, which is over the single crystal's directions and weights the slowest waves most.", "Cahill's model gives 1.24 W/(m K) at 300 K for the conductivity that its lattice would have as a glass, which is roughly the least that it could have.", "Slack's formula gives 8 W/(m K) at 300 K, for 18 atoms in the primitive cell and a Grüneisen parameter of 1.67, which is only guessed from Poisson's ratio, 0.28. No scattering of phonons was calculated."]}, "run_times": {"this_calculation": ["PBE+U relaxation in a fixed cell for the elastic constants, 7 runs (36 atoms, 108 k-points, spin-polarised): from 92 s (3 steps) to 4.3 min (5 steps) on 16 vCPUs, summing to 23 min."]}}